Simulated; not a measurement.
{"formula": "CaYbCu2Sb2", "space_group": "P-3m1", "property": "relaxed structure and formation energy", "method": {"name": "r²SCAN", "program": "dft", "known_error": "On compounds other than oxides and halides in our tests, it missed measured formation enthalpies by 0.06 eV per atom and volumes by 1.6% on average. Its competing phases and elements may have used any of our builds. Put on one zero, their energies agreed within 0.13 meV per atom in nine of ten, but about one magnetic run in fifty ended in another state."}, "notes": ["A learned potential took the relaxation's first steps, and DFT finished it. No distortion of lower symmetry was looked for, except any that an order of spins or orbitals brings, so the crystal may be unstable against one.", "The hull is built from a list of measured and predicted phases of these elements, in the same method. Most of those were relaxed by a learned potential and then loosely by DFT, which in a few left the potential's cell as it was.", "In our tests the cohesive energies of 22 transition metals missed by 0.4 eV per atom on average, and a compound carries its elements' errors in proportion.", "The states at the Fermi level are averaged over about 0.1 eV.", "The formation energy is relative to fcc Ca, fcc Yb, fcc Cu and rhombohedral Sb.", "Our list of phases has no other structure of this formula, so none was compared.", "r²SCAN binds trivalent Yb too weakly, by about 0.6 eV for each Yb atom beyond its usual error, and divalent YbCl₂ by 0.4, in our tests against measurement."], "caution": "Some of these results are doubtful; see the notes after them.", "structure": {"cell": {"a": 4.422, "c": 8.103}, "sites": [["Ca", "1a", 0, 0, 0], ["Yb", "1b", 0, 0, 0.5], ["Cu", "2d", "1/3", "2/3", 0.2674], ["Sb", "2d", "1/3", "2/3", 0.7461]], "relaxed_in": "r²SCAN", "before_relaxation": {"source": "a calculated one from the Open Quantum Materials Database", "space_group": "P-3m1", "cell": {"a": 4.469, "c": 8.145}, "sites": [["Ca", "1a", 0, 0, 0], ["Yb", "1b", 0, 0, 0.5], ["Cu", "2d", "1/3", "2/3", 0.2504], ["Sb", "2d", "1/3", "2/3", 0.7496]]}}, "values": {"formation_energy_eV_per_atom": -0.784, "energy_above_hull_meV_per_atom": 0, "cohesive_energy_eV_per_atom": 3.62, "band_gap_eV": 0.0, "states_at_fermi_level_per_eV_per_atom": 0.22, "unenhanced_sommerfeld_coefficient_mJ_per_K2_per_mol_of_atoms": 0.51, "density_g_per_cm3": 7.06, "volume_Å3_per_atom": 22.87, "magnetic_order": "none", "formation_energy_with_spin_orbit_eV_per_atom": -0.778, "band_gap_with_spin_orbit_eV": 0.0, "states_at_fermi_level_with_spin_orbit_per_eV_per_atom": null, "dimensions_of_bonding": 3, "is_polar": false, "nearest_neighbours_Å": {"Cu–Sb": 2.56, "Yb–Cu": 3.17, "Ca–Sb": 3.28}, "neighbours": {"Ca": "6 Sb at 3.28 Å and 6 Cu at 3.35 Å", "Yb": "6 Cu at 3.17 Å and 6 Sb at 3.24 Å", "Cu": "3 Sb at 2.56 Å, 3 Yb at 3.17 Å and 3 Ca at 3.35 Å", "Sb": "3 Cu at 2.56 Å, 3 Yb at 3.24 Å and 3 Ca at 3.28 Å"}, "lowest_mixture_of_other_formulas": [{"formula": "CaCuSb", "space_group": "P6_3/mmc", "share_of_atoms": 0.5, "formation_energy_eV_per_atom": -0.791, "structure_is_from": "the Materials Project"}, {"formula": "YbCuSb", "space_group": "P6_3/mmc", "share_of_atoms": 0.5, "formation_energy_eV_per_atom": -0.776, "structure_is_from": "the Materials Project"}], "energy_above_that_mixture_meV_per_atom": -1}, "notes_on_the_results": {"notes": ["The values with spin–orbit coupling rest on a further run, with no atom moved. All the others leave it out. The states vary steeply with energy near the Fermi level, so their average can be far from the density at that level itself.", "No lower state came from starting with parallel spins.", "It has no gap, as the valence and conduction bands overlap, by at least 0.46 eV. r²SCAN puts ytterbium's filled 4f states too high, which often closes a gap. In that functional the crystal's electrons nearly fill whole bands, so the real one may well be a semiconductor.", "With spin–orbit coupling it has no gap, as the valence and conduction bands overlap by at least 0.52 eV. Without it there is none, as they overlap by at least 0.46 eV. The two overlaps come from different k-points, so a change in them needn't all be the coupling's."]}, "run_times": {"relaxation_and_ground_state": ["The learned potential PET-MAD, first guess at the structure, which DFT may not use (6 atoms): 16 s on 4 vCPUs (Intel Xeon).", "r²SCAN single point, 5 runs (6 atoms): from 10 s (288 k-points, light settings) to 21 s (726 k-points) on 4 vCPUs (Intel Xeon), summing to 75 s.", "r²SCAN relaxation (6 atoms, 375 k-points, 6 steps): 36 s on 4 vCPUs (Intel Xeon).", "r²SCAN single point with band energies, 2 runs (6 atoms, 375 k-points): 21 s (bands at 19 k-points) and 50 s (bands at 208 k-points) on 4 vCPUs (Intel Xeon).", "r²SCAN single point with band energies (6 atoms, 375 k-points, bands at 639 k-points): 6 s on 16 vCPUs (AMD EPYC).", "r²SCAN single point with density of states (6 atoms, 196 k-points, 1,568-point k-mesh for the density of states): 22 s on 4 vCPUs (Intel Xeon).", "r²SCAN+SOC single point with density of states (6 atoms, 196 k-points, 1,568-point k-mesh for the density of states): 28 s on 16 vCPUs (Intel Xeon).", "r²SCAN+SOC single point with band energies (6 atoms, 196 k-points, bands at 10 k-points): 28 s on 4 vCPUs (Intel Xeon).", "Together these used 26 vCPU-minutes."]}}